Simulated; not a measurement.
{"formula": "Cs2HgSe2", "space_group": "Pbam", "property": "orbital make-up of the electronic states", "method": {"name": "r²SCAN+rVV10, with Löwdin's projections of the states", "program": "our DFT code", "known_error": "In our tests on 61 crystals, our DFT code and VASP agreed within 0.05 eV on a centre and 1 point on a share nine times in ten, but another choice of orbitals often changes a share by 10 to 60% of itself, and typically moves a centre by 0.1 eV, or by 0.3 for an early metal's d and 0.7 for a metal's p."}, "notes": ["Our DFT code projects the states on free atoms' orbitals, made orthogonal by Löwdin's method, and our own script averages over energy, so counts and shares are approximate.", "A shell's centre is the mean energy of the middle 80% of its filled states, over all its element's atoms, and its marks are the means around their 10% and 90% points. Its count includes its share of the bonds, so a formally empty shell has one too.", "Energies are from the valence-band top, and states are counted down to −17 eV. A shell may have gaps between its marks, so its centre is a mean and needn't be a level. Weight in a distant band can pull a mark far out, and the centre too.", "The shares of the highest filled and the lowest empty state are means over any states that are degenerate with them. Those within 0.3 eV can differ, since a flatter band nearby can outweigh that state.", "The empty d shell of Cs isn't projected on, so the other atoms' shares take in part of that weight.", "These states are calculated without spin–orbit coupling, which would split Cs 5p, Hg 5d and Se 4p.", "The remaining notes are on the crystal's structure and ground state.", "The gap in r²SCAN+rVV10 is typically 20 to 30% too narrow, by our tests."], "caution": "Some of these results are doubtful; see the notes after them.", "values": {"filled_shells": {"Cs 5p": {"electrons_per_atom": 6.0, "centre_eV": -7.99, "lower_mark_eV": -8.3, "upper_mark_eV": -7.6}, "Hg 5d": {"electrons_per_atom": 9.9, "centre_eV": -6.59, "lower_mark_eV": -6.9, "upper_mark_eV": -6.4}, "Se 4p": {"electrons_per_atom": 5.1, "centre_eV": -0.96, "lower_mark_eV": -3.4, "upper_mark_eV": -0.2}}, "shares_within_0.3_eV_of_the_valence_band_top_percent": {"Se 4p": 93, "Hg 5d": 3, "the rest": 5}, "shares_within_0.3_eV_of_the_conduction_band_bottom_percent": {"Se 4p": 35, "Hg 5d": 4, "the rest": 60}, "shares_of_the_highest_filled_state_percent": {"Se 4p": 95, "Hg 5d": 3, "the rest": 3}, "shares_of_the_lowest_empty_state_percent": {"Se 4p": 32, "Hg 5d": 5, "the rest": 63}}, "structure": {"cell": {"a": 8.221, "b": 10.265, "c": 4.734}, "sites": [["Cs", "4g", 0.1057, 0.3314, 0], ["Hg", "2b", 0, 0, 0.5], ["Se", "4h", 0.2282, 0.5933, 0.5]], "relaxed_in": "r²SCAN+rVV10", "starting_structure": "a measured one from the Crystallography Open Database"}, "ground_state": {"method": "r²SCAN+rVV10", "program": "our DFT code", "energy_above_hull_meV_per_atom": 0, "magnetic_order": "none"}, "notes_on_the_results": {"notes": ["The highest energy at which Cs 5p holds most of the states is −7.59 eV, and the next band begins 0.70 eV above that.", "The rest of the states lies in shells that aren't named, such as most elements' outer s, or in no orbital, as between the atoms. At the conduction-band bottom it is so large that the named shells are a poor description. Most metals' empty p shells aren't projected on, so their neighbours' counts and shares take in part of that weight."]}, "run_times": {"this_property": ["Our DFT code, r²SCAN+rVV10 single point with density of states (10 atoms, 54 k-points, 504-point k-mesh for the density of states): 26 s on 16 vCPUs (AMD EPYC)."]}}